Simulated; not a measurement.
{"formula": "CeNiAl4", "space_group": "Cmcm", "property": "relaxed structure and formation energy", "method": {"name": "r²SCAN", "program": "dft", "known_error": "On alloys and other crystals with few anions or none in our tests, it missed measured formation enthalpies by 0.05 eV per atom and volumes by 1.5% on average."}, "notes": ["A learned potential took the relaxation's first steps, and DFT finished it. No distortion of lower symmetry was looked for, except any that an order of spins or orbitals brings, so the crystal may be unstable against one.", "The hull is built from a list of measured and predicted phases of these elements, in the same method. Most of those were relaxed by a learned potential and then loosely by DFT, which in a few left the potential's cell as it was.", "In our tests the cohesive energies of 22 transition metals missed by 0.4 eV per atom on average, and a compound carries its elements' errors in proportion.", "The states at the Fermi level are averaged over about 0.1 eV.", "A label such as Al1 counts that element's sites, in the structure's order.", "The formation energy is relative to fcc Ce, ferromagnetic fcc Ni and fcc Al.", "r²SCAN leaves the 4f electron of trivalent Ce at the Fermi level, which can make an insulator a metal. A partly filled 4f shell has several states in r²SCAN, and a calculation can end in one that is up to 0.1 eV per atom above the lowest.", "r²SCAN can give a metal moments that are too large, or that the real one lacks, and can choose the wrong order.", "The moment on Ce is the spin alone, without the orbital moment, which opposes the spin and is usually larger."], "caution": "Some of these results are doubtful; see the notes after them.", "values": {"formation_energy_eV_per_atom": -0.561, "energy_above_hull_meV_per_atom": 1, "cohesive_energy_eV_per_atom": 4.39, "band_gap_eV": 0.0, "states_at_fermi_level_per_eV_per_atom": 0.53, "unenhanced_sommerfeld_coefficient_mJ_per_K2_per_mol_of_atoms": 1.25, "density_g_per_cm3": 4.8, "volume_Å3_per_atom": 17.67, "magnetic_order": "antiferromagnetic", "kind_of_order_is_decided_in_this_method": true, "net_moment_μB_per_formula_unit": 0.0, "dimensions_of_bonding": 3, "is_polar": false, "nearest_neighbours_Å": {"Ni–Al": 2.3, "Al–Al": 2.59, "Ce–Al": 3.02}, "neighbours": {"Ce": "13 Al at 3.02 to 3.34 Å and 2 Ni at 3.24 Å", "Ni": "7 Al (1 at 2.30, 2 at 2.39 and 4 at 2.49 Å) and 2 Ce at 3.24 Å", "Al1": "8 Al (4 at 2.91, 2 at 3.01 and 2 at 3.30 Å) and 4 Ce at 3.19 Å [cuboctahedron]", "Al2": "1 Ni at 2.30 Å, 8 Al (4 at 2.91 and 4 at 3.00 Å) and 3 Ce (1 at 3.02 and 2 at 3.34 Å) [distorted cuboctahedron]", "Al3": "3 Ni (1 at 2.39 and 2 at 2.49 Å), 6 Al at 2.59 to 3.01 Å and 3 Ce (2 at 3.11 and 1 at 3.30 Å)"}, "shortest_distances_of_other_pairs_Å": {"Ni–Ni": 3.96}, "lowest_mixture_of_other_formulas": [{"formula": "CeNi2Al5", "space_group": "Immm", "share_of_atoms": 0.667, "formation_energy_eV_per_atom": -0.618, "structure_is_from": "the Materials Project"}, {"formula": "CeAl3", "space_group": "P6_3/mmc", "share_of_atoms": 0.333, "formation_energy_eV_per_atom": -0.45, "structure_is_from": "the Materials Project"}], "energy_above_that_mixture_meV_per_atom": 1}, "measured": ["Measured at an unlisted temperature: a = 4.142 Å, b = 15.855 Å and c = 6.642 Å (Mizushima et al., Journal of the Physical Society of Japan 60, 753, 1991; COD 1522545). The relaxed volume is 2.8% smaller. Only the cell is compared, since that entry's coordinates are uncertain.", "Measurements find no magnetic order, down to 0.1 K, by electrical resistivity, on a single crystal (Mizushima et al., Journal of the Physical Society of Japan, 1996).", "The measured Sommerfeld coefficient is 175 mJ/K² per mole of formula units, extrapolated to 0 K, from the heat capacity, on a single crystal (Mizushima et al., Journal of the Physical Society of Japan, 1996).", "Measured: Sommerfeld coefficient 29.2 mJ/(K² mol of atoms) (extrapolated to 0 K, from the heat capacity, on a single crystal).", "Measured: volume 18.17 Å³/atom (diffraction)."], "structure": {"cell": {"a": 4.113, "b": 15.631, "c": 6.597}, "sites": [["Ce", "4c", 0, 0.3856, 0.25], ["Ni", "4c", 0, 0.7257, 0.25], ["Al", "4a", 0, 0, 0], ["Al", "4c", 0, 0.5789, 0.25], ["Al", "8f", 0, 0.1911, 0.0537]], "relaxed_in": "r²SCAN", "before_relaxation": {"source": "a calculated one from the Materials Project", "space_group": "Cmcm", "cell": {"a": 4.103, "b": 15.565, "c": 6.605}, "sites": [["Ce", "4c", 0, 0.3853, 0.25], ["Ni", "4c", 0, 0.7263, 0.25], ["Al", "4a", 0, 0, 0], ["Al", "4c", 0, 0.5786, 0.25], ["Al", "8f", 0, 0.1909, 0.0543]]}}, "notes_on_the_results": {"notes": ["Learned potentials relaxed some other structures of this formula and put them higher, and DFT didn't calculate them. The nearest is in space group Pmma, and is estimated to lie about 65 meV per atom higher.", "The relaxed crystal is itself among the listed phases, one from the Materials Project, and the Materials Project or the COD lists a sample in its space group.", "In its magnetic order, a distortion shifts atoms by up to 0.01 Å, which is averaged out in the structure that is given."]}, "run_times": {"relaxation_and_ground_state": ["The learned potential PET-OMat, first guess at the structure, which DFT may not use (12 atoms): 11 s on 4 vCPUs (AMD EPYC).", "r²SCAN single point, 2 runs (12 atoms): 23 s (240 k-points, light settings) and 36 s (48 k-points, spin-polarised) on 4 vCPUs (AMD EPYC).", "r²SCAN single point, 15 runs (spin-polarised): from 30 s (12 atoms, 240 k-points, light settings) to 4.2 min (24 atoms, 120 k-points, light settings) on 16 vCPUs (AMD EPYC), summing to 24 min.", "r²SCAN relaxation, 3 runs (spin-polarised): from 70 s (12 atoms, 200 k-points, 6 steps) to 12 min (24 atoms, 216 k-points, 4 steps) on 16 vCPUs (AMD EPYC), summing to 18 min.", "r²SCAN single point with band energies (24 atoms, 216 k-points, bands at 260 k-points, spin-polarised): 9.5 min on 16 vCPUs (AMD EPYC).", "Together these used 14 vCPU-hours."]}}